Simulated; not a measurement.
{"material": "amorphous Al₄₉Zr₂₀K₁₇B₁₄ oxide", "nominal_atomic_percent": {"Al": 20.16, "B": 5.76, "K": 7.0, "O": 58.85, "Zr": 8.23}, "how_its_cells_were_made": "The learned potential PET-MAD-S 1.6 cooled 6 melts of about 100 atoms (starting temperature 3500 to 4500 K) at 96 to 120 K/ps, with its pressure corrected to DFT's, to 45% of their starting temperature, and then to 300 K in a few ps. VASP, in r²SCAN+rVV10 without spin, then relaxed each glass's atoms and volume at 0 K. Springs kept the hot anions from pairing. So fast a quench leaves more disorder than a real glass has, and the composition may really crystallise or unmix.", "cell": "Number 6 of 6. One cell's values scatter about the glass's.", "atoms_in_the_cell": {"Al": 19, "B": 6, "K": 7, "O": 57, "Zr": 8}, "structure": {"method": "A learned potential's quench, last relaxed in r²SCAN+rVV10 by our DFT code.", "cubic_cell_side_angstrom": 10.962, "positions_angstrom": {"Al": [[10.02, 10.43, 10.68], [0.57, 5.51, 4.22], [6.25, 9.28, 2.73], [0.34, 0.83, 6.2], [1.27, 1.23, 1.12], [3.35, 9.45, 1.59], [10.71, 8.25, 1.97], [0.3, 9.49, 8.14], [2.62, 7.6, 3.37], [4.74, 0.92, 1.25], [7.1, 8.83, 5.67], [2.54, 6.78, 0.78], [4.05, 2.72, 5.22], [7.96, 6.84, 1.69], [10.56, 7.9, 5.22], [8.48, 6.35, 4.83], [4.43, 5.67, 9.26], [5.33, 6.69, 1.15], [7.09, 1.14, 10.73]], "B": [[7.64, 0.75, 2.32], [5.34, 7.15, 7.33], [3.72, 3.66, 7.44], [2.78, 9.52, 9.63], [4.79, 0.15, 9.31], [1.44, 3.43, 6.07]], "K": [[9.19, 3.14, 4.52], [9.54, 2.13, 8.63], [3.62, 9.57, 6.55], [10.48, 6.56, 9.05], [7.43, 8.82, 9.33], [2.32, 6.68, 6.8], [1.87, 1.94, 9.1]], "O": [[8.37, 0.08, 10.42], [7.6, 10.44, 2.9], [10.16, 9.17, 9.46], [8.44, 4.87, 8.34], [9.7, 4.32, 10.87], [0.75, 0.75, 2.79], [4.49, 7.22, 8.4], [4.94, 10.27, 2.07], [0.2, 0.23, 7.79], [9.63, 7.03, 1.36], [3.89, 7.7, 1.86], [1.93, 9.02, 8.72], [4.45, 2.64, 1.36], [4.94, 3.17, 7.04], [4.1, 6.13, 10.9], [10.14, 6.07, 5.16], [2.94, 2.48, 3.82], [5.18, 5.47, 2.42], [4.75, 4.12, 4.44], [1.2, 7.15, 4.37], [10.14, 9.8, 1.36], [2.76, 3.03, 6.57], [7.0, 5.9, 0.51], [6.64, 1.21, 1.5], [1.47, 7.94, 1.79], [8.77, 1.44, 2.52], [5.34, 0.54, 10.51], [7.39, 5.18, 5.47], [3.82, 6.96, 4.52], [0.2, 8.44, 6.74], [10.31, 8.8, 3.67], [5.35, 5.98, 6.59], [0.32, 0.69, 10.75], [5.57, 0.23, 8.22], [6.13, 8.22, 7.02], [3.06, 8.99, 10.83], [2.8, 9.45, 3.39], [7.29, 10.52, 5.94], [0.42, 2.63, 6.37], [3.34, 4.5, 8.4], [1.31, 5.96, 10.78], [7.28, 2.65, 9.98], [3.49, 10.7, 9.2], [7.51, 2.56, 6.69], [10.81, 4.63, 2.93], [1.86, 0.29, 5.52], [6.59, 8.06, 1.49], [10.03, 0.53, 5.07], [2.9, 0.39, 1.37], [1.52, 2.96, 0.97], [4.73, 1.1, 5.21], [6.13, 8.42, 4.26], [7.64, 6.34, 3.32], [2.37, 5.49, 2.2], [8.6, 7.95, 5.56], [1.48, 4.56, 5.38], [5.99, 4.94, 9.08]], "Zr": [[5.55, 6.08, 4.35], [3.71, 3.98, 2.52], [7.81, 4.5, 10.22], [6.82, 4.41, 7.23], [2.53, 0.45, 3.76], [9.87, 10.8, 3.27], [0.4, 4.63, 1.02], [6.27, 1.04, 6.52]]}}, "density": {"method": "The volume that VASP's r²SCAN+rVV10 gave after the learned potential's quench.", "known_error": "It was 4% from the measured density (root mean square) in 45 oxide glasses and dense films.", "g_per_cm3": 3.14}, "thermal_conductivity": {"method": "Calculated by the harmonic theory of Allen and Feldman, in r²SCAN+rVV10 without spin, by our plane-wave PAW DFT code. That relaxed the cell's atoms again at its volume, to 0.003 eV/Å, and found its force constants by perturbation theory, at 500 eV and Γ. They were interpolated to 4×4×4 wavevectors, with the long-ranged forces of the Born charges. A mode's diffusivity sums its couplings to the others by the heat flux, and we gave that sum's delta function a Gaussian's standard deviation of 1.3 meV, which is four spacings of the lower half of the modes. The modes have Bose–Einstein statistics, and the structure is frozen at every temperature. Anharmonicity, the long free paths of sound waves, any electrons' heat and a film's interfaces are left out.", "known_error": "It usually reads low, and it failed its check on films. For about 55 bulk oxide glasses at room temperature, it gave a median 0.8 of the measured value, and 0.65 to 1.1 for eight in ten. About a quarter of those were measured as diffusivities, which we multiplied by our own heat capacities. For 19 oxide and nitride films the median was 0.8 too, but that range was 0.5 to 1.6, and it predicted the changes between one laboratory's films no better than assuming none. In–Zn and In–Ga–Zn oxides read 0.45 to 0.75, and no oxide of Hf or Zr could be checked. Other temperatures are nearly unchecked, and the cold values can be much lower still, as Si₃N₄'s was at 100 K.", "cautions": ["Some of these results are doubtful; see the notes after them."], "at_300_k_w_per_m_k": 0.81, "along_x_y_and_z_at_300_k_w_per_m_k": [0.915, 0.761, 0.755], "by_temperature_w_per_m_k": {"100 K": 0.423, "150 K": 0.573, "200 K": 0.679, "250 K": 0.755, "300 K": 0.81, "400 K": 0.882, "500 K": 0.924, "600 K": 0.95}, "notes_on_the_results": {"cautions": ["In this cell, some interpolated modes away from Γ are imaginary, and are left out."]}}, "dielectric_response": {"method": "Perturbation theory in r²SCAN+rVV10 by our DFT code, on a shifted 2×2×2 mesh, with the ions' part from the harmonic modes at Γ. One soft mode can dominate that part in a cell.", "known_error": "These weren't themselves checked against measurements. In 356 oxide cells both constants were a median 2% above those of a method in VASP, whose static constant erred by about 25% against measured oxides. That one was 1.6 to 1.8 times too high for five of nine films with much La or Zr, and only 0.4 to 0.6 of the four highest measured constants, those of Nb₂O₅, SrTa₂O₆, LaLuO₃ and a bismuth borate.", "electronic_dielectric_constant": 2.82, "static_dielectric_constant": 9.34, "mean_born_charges_e": {"Al": 2.75, "B": 2.16, "K": 1.21, "O": -1.9, "Zr": 4.32}}, "run_times": ["r²SCAN+rVV10 relaxation, perturbation theory with a field and Allen–Feldman sums in our DFT code (97 atoms): 415 s on 16 vCPUs (AMD EPYC)."]}